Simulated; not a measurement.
{"formula": "Zr3FeRu2", "space_group": "P4/mmm", "property": "magnetic ordering temperature, exchange couplings and magnons", "method": {"name": "r²SCAN linear response, with a classical Monte Carlo", "program": "The DFT code and UppASD 6.0.2"}, "notes": ["The spins are turned slightly, with all the electrons free to relax, and the energy is mapped on E = −Σ J e·e over pairs of unit vectors, so a positive J favours parallel spins.", "The Curie–Weiss temperature is much rougher than an ordering temperature, and can have the wrong sign where couplings compete.", "A coupling's neighbours are the number of such pairs that an atom of its first site has, on average.", "An element's sites are numbered as they come in the structure.", "The remaining notes are on the crystal's structure and ground state.", "r²SCAN puts the magnetic metals Cr, Fe and Co too low in energy beside many of their compounds, so one that has been made can seem unstable, most of all where that element is among its competing phases.", "r²SCAN can give a metal moments that are too large, or that the real one lacks, and can choose the wrong order."], "caution": "Some of these results are doubtful; see the notes after them.", "structure": {"cell": {"a": 3.243, "c": 9.682}, "sites": [["Zr", "1a", 0, 0, 0], ["Zr", "2g", 0, 0, 0.3385], ["Fe", "1d", 0.5, 0.5, 0.5], ["Ru", "2h", 0.5, 0.5, 0.1675]], "relaxed_in": "r²SCAN", "starting_structure": "a calculated one from the Alexandria database"}, "values": {"neel_temperature_K": 509, "mean_field_temperature_K": 687, "curie_weiss_temperature_K": 610, "model_keeps_the_order": true, "magnon_bandwidth_meV": 373, "fastest_magnon_speed_km_per_s": 31, "slowest_magnon_speed_km_per_s": 21, "mean_spins_by_hirshfeld_partitioning_μB": {"Fe": 1.34}, "chief_couplings": [{"pair": "Fe–Fe", "distance_Å": 3.24, "neighbours": 4, "spins": "parallel", "J_meV": 27.8}, {"pair": "Fe–Fe", "distance_Å": 4.59, "neighbours": 4, "spins": "parallel", "J_meV": 0.6}, {"pair": "Fe–Fe", "distance_Å": 6.49, "neighbours": 4, "spins": "parallel", "J_meV": 12.7}, {"pair": "Fe–Fe", "distance_Å": 9.68, "neighbours": 2, "spins": "opposed", "J_meV": -2.6}, {"pair": "Fe–Fe", "distance_Å": 9.73, "neighbours": 4, "spins": "parallel", "J_meV": 1.5}]}, "ground_state": {"method": "r²SCAN", "program": "dft", "energy_above_hull_meV_per_atom": 37, "magnetic_order": "antiferromagnetic"}, "notes_on_the_results": {"notes": ["In this calculation it is a metal. The moment on Zr2 (0.36 μB) counts as induced, and not as a spin. Induced moments are by Hirshfeld's partitioning. The spins of Fe are given the atoms' own moments, by Hirshfeld's partitioning, since the DFT code's figure for the moment that turns with each is much smaller, or of the other sign. The magnons depend on that choice, and are rough.", "All of one atom's couplings add up to: Fe +178 meV. In such a sum each counts as positive where it favours this order. The model fades them out between 12 and 24 Å, and each sum is of the faded ones, though the chief couplings are given whole. In the model, parallel spins lie 9.9 meV per spin above this order, with the structure held.", "In the model this order is stable against every small turn, so no spiral, canting or other order lies lower.", "The magnons are from linear spin-wave theory without anisotropy. The higher magnons would be broadened by the electrons' spin flips.", "The response is on a k-mesh of 675 points, with a smearing of 0.1 eV.", "A metal's distant couplings converge slowly. In our test on 142 metals of up to 16 atoms, by the force theorem, a k-mesh 1.5 times as fine, with the couplings faded out by 36 Å, changed the mean-field temperature by a median 1%. It changed those stiffnesses and magnon speeds that we would give as values by a median 3%, and one in ten by over 14%, and it reversed the order's stability against small turns in 9 of the metals."]}, "run_times": {"this_property": ["r²SCAN single point (12 atoms, 72 k-points, spin-polarised, light settings): 16 s on 4 vCPUs (AMD EPYC).", "r²SCAN single point with exchange couplings (12 atoms, 675 k-points, spin-polarised): 7.5 min on 16 vCPUs (Intel Xeon).", "UppASD, classical Heisenberg Monte Carlo temperature scan with the model's ground state and spin waves (2 spins and 588 couplings per cell, supercells of some thousands of spins): 7.4 min on 2 vCPUs (Intel Xeon).", "Together these used 2.3 vCPU-hours."]}}